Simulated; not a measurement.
{"formula": "Y2ScN3", "space_group": "P-3m1", "property": "self-trapping of a carrier as a small polaron", "of": {"carrier": "electron"}, "method": {"name": "r²SCAN supercell at one k-point, searched from several distortions in PBEsol, with the carrier's self-interaction avoided by taking its energy from an orbital of the distorted, neutral cell and its forces from a run with a twentieth of it", "program": "VASP 6.6.1, with our DFT code for the permittivities", "known_error": "In 34 cases in oxides and halides, of which only three were free holes, it agreed with measurement on whether a carrier traps itself."}, "notes": ["A starting distortion around a single atom was calculated for Y and Sc, and for no other element."], "caution": "The crystal's structure or ground state is in some doubt; see the notes after the results.", "structure": {"cell": {"a": 3.373, "c": 8.256}, "sites": [["Y", "2d", "1/3", "2/3", 0.3266], ["Sc", "1a", 0, 0, 0], ["N", "1b", 0, 0, 0.5], ["N", "2d", "1/3", "2/3", 0.8458]], "relaxed_in": "r²SCAN", "starting_structure": "a calculated one from the Open Quantum Materials Database"}, "values": {"trapping_energy_eV": 0.0}, "ground_state": {"method": "r²SCAN", "program": "our DFT code", "energy_above_hull_meV_per_atom": 51, "magnetic_order": "none"}, "notes_on_the_results": {"notes": ["The supercell has 54 atoms, and its images lie 10.1 Å apart. In that cell, at one mean-value k-point, away from Γ, VASP relaxed three starting distortions with PBEsol, in which none bound the electron, and then the likeliest of them with r²SCAN. In r²SCAN, at that k-point, the undistorted cell's lowest empty orbital is 49% on Y, 32% on Sc and 19% on N, counting only what lies within spheres about the atoms, which would miss much of it if it is s-like.", "No self-trapped electron was found. From the likeliest starting structure it spread too far to count as localised in both functionals, even when the forces that it exerts on the atoms were artificially increased. So the trapping energy is given as 0. A large polaron, wider than the cell, isn't ruled out.", "The remaining notes are on the crystal's structure and ground state.", "In r²SCAN, a gap as narrow as this crystal's is often half the real one, or less."]}, "run_times": {"this_property": ["Our DFT code, r²SCAN single point (6 atoms, 144 k-points): 4 s on 4 vCPUs (Intel Xeon 6975P-C).", "Our DFT code, r²SCAN DFPT Γ-point phonons, permittivity and Born charges with their ground state (6 atoms, 243 k-points, 1,125-point k-mesh for the density and further k-points of its own for the field's response): 87 s on 4 vCPUs (AMD EPYC 9R45)."]}}